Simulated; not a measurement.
{"formula": "MnSbTe4", "space_group": "C2/m", "property": "Bader charges", "method": {"name": "r²SCAN+rVV10, with Bader's analysis of the density", "program": "our DFT code", "known_error": "In our tests on over 100 crystals, our DFT code's and VASP's mean charges of an element differed by 0.01 e in the median, and by about 0.3 e at most, in perchlorates, where our DFT code's match a calculation with all the electrons."}, "notes": ["Sites are numbered by element in the order of the structure's list, and are given only where an element's atoms differ by 0.05 e or more.", "A Bader charge is not an oxidation state: in a salt it's usually smaller, and in an alloy it also counts how the atoms share the space.", "Our own script averages the atoms' charges, and gives any maximum of the density on a bond between two like atoms of a non-metal or metalloid to those atoms.", "Electrons between the atoms, as in an electride, count as an atom's unless the density has a maximum there.", "The values leave out spin–orbit coupling.", "The remaining notes are on the crystal's structure and ground state.", "r²SCAN+rVV10 can give a metal moments that are too large, or that the real one lacks, and can choose the wrong order."], "values": {"mean_charges_e": {"Mn": 0.87, "Sb": 0.55, "Te": -0.36}, "charges_of_unlike_sites_e": {"Te1": -0.3, "Te2": -0.41}, "mean_basin_volumes_Å3": {"Mn": 12.9, "Sb": 24.4, "Te": 34.2}}, "structure": {"cell": {"a": 13.778, "b": 4.046, "c": 7.244, "beta": 120.49}, "sites": [["Mn", "2a", 0, 0, 0], ["Sb", "2d", 0, 0.5, 0.5], ["Te", "4i", 0.1412, 0, 0.8335], ["Te", "4i", 0.3699, 0, 0.7279]], "relaxed_in": "r²SCAN+rVV10", "starting_structure": "a calculated one from the Alexandria database"}, "ground_state": {"method": "r²SCAN+rVV10", "program": "our DFT code", "energy_above_hull_meV_per_atom": 59, "magnetic_order": "ferromagnetic"}, "run_times": {"this_property": ["Our DFT code, r²SCAN+rVV10 single point with Bader charges (6 atoms, 576 k-points, spin-polarised): 56 s on 16 vCPUs (AMD EPYC)."]}}